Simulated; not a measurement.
{"formula": "Ca3Pb", "space_group": "Pm-3m", "property": "relaxed structure and formation energy", "method": {"name": "r²SCAN", "program": "dft", "known_error": "On alloys and other crystals with few anions or none in our tests, it missed measured formation enthalpies by 0.05 eV per atom and volumes by 1.5% on average. Its competing phases and elements may have used one too. Put on one zero, their energies agreed within 0.13 meV per atom in nine of ten, but about one magnetic run in fifty ended in another state."}, "notes": ["A learned potential took the relaxation's first steps, and DFT finished it. No distortion of lower symmetry was looked for, except any that an order of spins or orbitals brings, so the crystal may be unstable against one.", "The hull is built from a list of measured and predicted phases of these elements, in the same method. Most of those were relaxed by a learned potential and then loosely by DFT, which in a few left the potential's cell as it was.", "Without spin–orbit coupling, which lowers free atoms of Tl, Pb, Bi and Po, the cohesive energy is too high.", "The formation energy is relative to fcc Ca and fcc Pb."], "caution": "Some of these results are doubtful; see the notes after them.", "structure": {"cell": {"a": 5.04}, "sites": [["Ca", "3c", 0, 0.5, 0.5], ["Pb", "1a", 0, 0, 0]], "relaxed_in": "r²SCAN", "before_relaxation": {"source": "a calculated one from the Materials Project", "space_group": "Pm-3m", "cell": {"a": 5.05}, "sites": [["Ca", "3c", 0, 0.5, 0.5], ["Pb", "1a", 0, 0, 0]]}}, "values": {"formation_energy_eV_per_atom": -0.485, "energy_above_hull_meV_per_atom": 53, "cohesive_energy_eV_per_atom": 2.75, "band_gap_eV": 0.0, "states_at_fermi_level_per_eV_per_atom": null, "unenhanced_sommerfeld_coefficient_mJ_per_K2_per_mol_of_atoms": null, "density_g_per_cm3": 4.25, "volume_Å3_per_atom": 32.0, "magnetic_order": null, "formation_energy_with_spin_orbit_eV_per_atom": -0.488, "band_gap_with_spin_orbit_eV": 0.0, "states_at_fermi_level_with_spin_orbit_per_eV_per_atom": null, "dimensions_of_bonding": 3, "is_polar": false, "nearest_neighbours_Å": {"Ca–Ca": 3.56, "Ca–Pb": 3.56}, "neighbours": {"Ca": "8 Ca at 3.56 Å and 4 Pb at 3.56 Å [cuboctahedron]", "Pb": "12 Ca at 3.56 Å [cuboctahedron]"}, "lowest_mixture_of_other_formulas": [{"formula": "Ca2Pb", "space_group": "Pnma", "share_of_atoms": 0.75, "formation_energy_eV_per_atom": -0.717, "structure_is_from": "the Materials Project"}, {"formula": "Ca", "share_of_atoms": 0.25}], "energy_above_that_mixture_meV_per_atom": 53}, "notes_on_the_results": {"notes": ["The values with spin–orbit coupling rest on a further run, with no atom moved. All the others leave it out. The states vary steeply with energy near the Fermi level, so their average can be far from the density at that level itself.", "The states at the Fermi level are averaged over about 0.1 eV. Its bands overlap so little that this average may be what gives it most of them, so they and the Sommerfeld coefficient are only rough.", "Only estimates put some other structures of this formula higher, so one may still be lower. They rest partly on a stored DFT result in the DFT code's r²SCAN+rVV10, shifted by a fit to the scale of the DFT code's r²SCAN, and partly on a structure that a learned potential relaxed, and DFT didn't. The nearest are in space groups P6_3/mmc and I4/mmm, and are estimated to lie about 10 and 115 meV per atom higher.", "The relaxed crystal is itself among the listed phases, one from the Materials Project, and the Materials Project or the COD lists a sample in its space group.", "No moments survive from a start with parallel spins.", "Any gap is under 0.05 eV, as the valence and conduction bands touch or nearly do.", "With spin–orbit coupling it has no gap, as the valence and conduction bands overlap by at least 0.31 eV. Without it there is none, as they touch.", "Its bands, in r²SCAN, touch or overlap only slightly, and that functional can close a real gap."]}, "run_times": {"relaxation_and_ground_state": ["r²SCAN single point, 4 runs (4 atoms): from 4 s (5×5×5 k-mesh, light settings) to 5 s (5×5×5 k-mesh, spin-polarised, light settings) on 4 vCPUs (AMD EPYC), summing to 19 s.", "r²SCAN relaxation, 2 runs (4 atoms): 7 s (128 k-points, 4 steps) and 8 s (500 k-points, 2 steps) on 4 vCPUs (AMD EPYC).", "r²SCAN single point with band energies, 4 runs (4 atoms, 256 k-points): from 3 s (bands at 8 k-points) to 9 s (bands at 233 k-points) on 4 vCPUs (AMD EPYC), summing to 24 s.", "r²SCAN single point with density of states (4 atoms, 1,024 k-points): 8 s on 4 vCPUs (AMD EPYC).", "r²SCAN+SOC single point with density of states (4 atoms, 1,024 k-points): 9 s on 16 vCPUs (AMD EPYC).", "r²SCAN+SOC single point with band energies (4 atoms, 1,024 k-points, bands at 8 k-points): 15 s on 4 vCPUs (AMD EPYC).", "Together these used 7.8 vCPU-minutes."]}}